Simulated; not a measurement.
{"formula": "Na4NpO5", "space_group": "I4/m", "property": "band gap", "method": {"name": "HSE06, without phonons or spin–orbit coupling", "program": "dft", "known_error": "We have no test on such magnets, and in our tests on four magnetic dioxides of actinides HSE06 missed the measured gap by 0.3 eV on average."}, "notes": ["Whether the gap is direct is judged in the zone of the magnetic cell, which is 4 times as large as the crystal's primitive cell and folds its bands.", "Spin–orbit coupling, which is left out, splits a partly filled f shell, and may change this gap markedly.", "The remaining notes are on the crystal's structure and ground state.", "A partly filled 5f shell has several states in r²SCAN, and a calculation can end in one that is up to 0.1 eV per atom above the lowest, with another gap and another ranking of the magnetic orders.", "The ground state's moments on neptunium are the spins alone, without the orbital moments that spin–orbit coupling brings. The real moments on neptunium, and their order, may be quite different, or they may vanish.", "r²SCAN puts the filled 5f levels of neptunium too high and the empty ones too low, so the real gap may be much wider than r²SCAN's, as it was by 1.5 to 2 eV in our tests of three dioxides.", "r²SCAN can choose the wrong magnetic order, or give one to a crystal that really has none."], "caution": "The crystal's structure or ground state is in some doubt; see the notes after the results.", "structure": {"cell": {"a": 7.466, "c": 4.615}, "sites": [["Na", "8h", 0.1973, 0.4025, 0], ["Np", "2a", 0, 0, 0], ["O", "2b", 0, 0, 0.5], ["O", "8h", 0.0783, 0.7436, 0]], "relaxed_in": "r²SCAN", "starting_structure": "a measured one from the Crystallography Open Database"}, "values": {"band_gap_eV": 4.16, "gap_type": "indirect, but nearly direct", "least_direct_gap_eV": 4.19, "band_gap_with_spin_orbit_eV": null}, "ground_state": {"method": "r²SCAN", "program": "dft", "energy_above_hull_meV_per_atom": 0, "band_gap_eV": 2.09, "band_gap_with_spin_orbit_eV": 1.66, "magnetic_order": "antiferromagnetic"}, "notes_on_the_results": {"notes": ["HSE06 with spin–orbit coupling isn't set up here for magnets. The change that the coupling makes in r²SCAN would leave a gap of 3.74 eV, but what it does to this partly filled shell there needn't hold in HSE06.", "The remaining notes are on the crystal's structure and ground state.", "The ground state's band edges weren't searched for again with spin–orbit coupling, so its gap with that may be too wide."]}, "run_times": {"this_property": ["HSE06 single point with band energies, 2 runs (40 atoms, 3×3×3 k-mesh, bands at 4 k-points, spin-polarised): 5.5 to 11 min each on 32 vCPUs.", "PBEsol+U single point, 2 runs (40 atoms, 4 k-points, spin-polarised): 17 to 20 s each on 4 vCPUs (AMD EPYC).", "PBEsol+U search for the lowest filling of the orbitals (40 atoms, 4 k-points, spin-polarised, light settings): 17 s on 4 vCPUs (AMD EPYC).", "Together these used 8.9 vCPU-hours."]}}